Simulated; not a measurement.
{"material": "amorphous Ti₈₈Hf₁₂ oxide", "nominal_atomic_percent": {"Hf": 4.0, "O": 66.67, "Ti": 29.33}, "how_its_cells_were_made": "The learned potential PET-MAD-S 1.6 cooled 6 melts of about 99 atoms (starting temperature 2500 to 3500 K) at 55 to 77 K/ps, with its pressure corrected to DFT's, to 45% of their starting temperature, and then to 300 K in a few ps. VASP, in r²SCAN+rVV10 without spin, then relaxed each glass's atoms and volume at 0 K. Springs kept the hot anions from pairing. So fast a quench leaves more disorder than a real glass has, and the composition may really crystallise or unmix.", "cell": "Number 5 of 6. One cell's values scatter about the glass's.", "atoms_in_the_cell": {"Hf": 4, "O": 66, "Ti": 29}, "structure": {"method": "A learned potential's quench, last relaxed in r²SCAN+rVV10 by our DFT code.", "cubic_cell_side_angstrom": 10.578, "positions_angstrom": {"Hf": [[3.39, 0.29, 0.66], [5.59, 0.02, 3.93], [0.86, 7.68, 8.98], [0.75, 0.28, 8.16]], "O": [[5.42, 7.43, 8.89], [3.93, 0.29, 2.69], [8.41, 3.91, 9.43], [3.78, 4.78, 6.3], [4.99, 2.31, 7.69], [0.99, 8.43, 3.17], [7.41, 5.55, 7.35], [10.5, 6.38, 4.18], [6.94, 10.29, 5.55], [2.13, 5.9, 8.56], [0.14, 0.88, 6.3], [7.86, 6.97, 4.78], [5.02, 4.98, 8.51], [1.37, 0.69, 3.58], [6.65, 0.76, 2.45], [0.18, 2.56, 4.5], [5.5, 7.07, 5.6], [6.19, 3.71, 0.04], [7.56, 8.71, 9.72], [2.64, 2.3, 6.02], [4.98, 5.87, 3.18], [4.12, 9.32, 4.8], [5.21, 1.55, 5.24], [3.59, 7.3, 7.13], [0.33, 4.17, 2.77], [8.92, 7.67, 2.29], [2.78, 7.7, 10.15], [4.74, 9.68, 10.39], [1.11, 2.46, 8.14], [10.22, 1.95, 2.0], [6.27, 8.69, 3.51], [9.74, 3.69, 7.03], [3.56, 8.17, 2.66], [2.02, 9.28, 7.96], [9.46, 10.15, 3.1], [4.81, 1.72, 10.57], [2.05, 0.76, 9.72], [2.34, 6.71, 4.85], [7.68, 8.19, 7.26], [7.91, 2.81, 1.72], [0.49, 7.69, 0.53], [7.61, 0.9, 0.23], [4.78, 9.88, 7.45], [5.04, 3.23, 2.31], [1.28, 4.59, 5.72], [7.35, 6.18, 10.37], [2.32, 2.16, 1.24], [9.55, 10.14, 0.7], [9.65, 6.7, 8.91], [8.62, 1.66, 3.93], [3.2, 3.67, 9.65], [4.25, 5.64, 0.5], [9.56, 1.23, 8.9], [9.67, 9.09, 5.38], [0.29, 3.57, 10.26], [6.06, 4.17, 5.78], [7.57, 2.29, 6.74], [8.54, 5.04, 2.11], [6.98, 0.17, 8.41], [10.2, 9.37, 8.86], [2.28, 5.96, 2.19], [8.6, 4.38, 4.58], [2.71, 3.81, 3.44], [2.01, 9.64, 1.42], [1.83, 9.35, 5.34], [0.74, 7.2, 6.84]], "Ti": [[4.29, 2.95, 6.04], [9.81, 3.05, 8.8], [8.64, 0.87, 1.89], [0.83, 2.85, 6.23], [2.25, 7.68, 1.33], [1.54, 5.32, 3.81], [5.77, 9.23, 9.03], [6.38, 0.98, 6.89], [4.93, 7.61, 3.93], [1.79, 2.65, 10.03], [2.25, 5.92, 6.68], [7.78, 4.6, 0.4], [0.59, 7.97, 5.16], [8.5, 10.35, 9.68], [3.97, 6.32, 9.44], [7.95, 4.07, 6.27], [7.93, 6.97, 8.77], [6.1, 2.2, 1.31], [10.19, 8.81, 1.86], [8.83, 6.28, 3.47], [5.52, 5.66, 6.73], [3.38, 9.0, 6.67], [2.54, 9.66, 3.49], [1.36, 2.48, 2.79], [7.86, 8.61, 5.58], [4.91, 3.24, 9.33], [4.01, 4.81, 2.19], [9.19, 3.35, 3.08], [10.15, 0.68, 4.49]]}}, "density": {"method": "The volume that VASP's r²SCAN+rVV10 gave after the learned potential's quench.", "known_error": "It was 4% from the measured density (root mean square) in 45 oxide glasses and dense films.", "g_per_cm3": 4.43}, "thermal_conductivity": {"method": "Calculated by the harmonic theory of Allen and Feldman, in r²SCAN+rVV10 without spin, by our plane-wave PAW DFT code. That relaxed the cell's atoms again at its volume, to 0.003 eV/Å, and found its force constants by perturbation theory, at 500 eV and Γ. They were interpolated to 4×4×4 wavevectors, with the long-ranged forces of the Born charges. A mode's diffusivity sums its couplings to the others by the heat flux, and we gave that sum's delta function a Gaussian's standard deviation of 1.2 meV, which is four spacings of the lower half of the modes. The modes have Bose–Einstein statistics, and the structure is frozen at every temperature. Anharmonicity, the long free paths of sound waves, any electrons' heat and a film's interfaces are left out.", "known_error": "It usually reads low, and it failed its check on films. For about 55 bulk oxide glasses at room temperature, it gave a median 0.8 of the measured value, and 0.65 to 1.1 for eight in ten. About a quarter of those were measured as diffusivities, which we multiplied by our own heat capacities. For 19 oxide and nitride films the median was 0.8 too, but that range was 0.5 to 1.6, and it predicted the changes between one laboratory's films no better than assuming none. In–Zn and In–Ga–Zn oxides read 0.45 to 0.75, and no oxide of Hf or Zr could be checked. Other temperatures are nearly unchecked, and the cold values can be much lower still, as Si₃N₄'s was at 100 K.", "at_300_k_w_per_m_k": 1.04, "along_x_y_and_z_at_300_k_w_per_m_k": [1.01, 1.08, 1.02], "by_temperature_w_per_m_k": {"100 K": 0.455, "150 K": 0.672, "200 K": 0.835, "250 K": 0.952, "300 K": 1.04, "400 K": 1.15, "500 K": 1.21, "600 K": 1.24}}, "dielectric_response": {"method": "Perturbation theory in r²SCAN+rVV10 by our DFT code, on a shifted 2×2×2 mesh, with the ions' part from the harmonic modes at Γ. One soft mode can dominate that part in a cell.", "known_error": "These weren't themselves checked against measurements. In 356 oxide cells both constants were a median 2% above those of a method in VASP, whose static constant erred by about 25% against measured oxides. That one was 1.6 to 1.8 times too high for five of nine films with much La or Zr, and only 0.4 to 0.6 of the four highest measured constants, those of Nb₂O₅, SrTa₂O₆, LaLuO₃ and a bismuth borate.", "electronic_dielectric_constant": 5.18, "static_dielectric_constant": 26.1, "mean_born_charges_e": {"Hf": 5.57, "O": -2.62, "Ti": 5.19}}, "run_times": ["r²SCAN+rVV10 relaxation, perturbation theory with a field and Allen–Feldman sums in our DFT code (99 atoms): 509 s on 16 vCPUs (AMD EPYC)."]}